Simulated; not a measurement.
{"material": "amorphous Hf₇₈Y₂₂ oxynitride with 33% N", "nominal_atomic_percent": {"Hf": 29.74, "N": 20.42, "O": 41.45, "Y": 8.39}, "how_its_cells_were_made": "The learned potential PET-MAD-S 1.6 cooled 6 melts of about 100 atoms (starting temperature 4500 K) at 99 to 300 K/ps, with its pressure corrected to DFT's, to 45% of their starting temperature, and then to 300 K in a few ps. VASP, in r²SCAN+rVV10 without spin, then relaxed each glass's atoms and volume at 0 K. Springs kept the hot anions from pairing. So fast a quench leaves more disorder than a real glass has, and the composition may really crystallise or unmix.", "cell": "Number 4 of 6. One cell's values scatter about the glass's.", "atoms_in_the_cell": {"Hf": 29, "N": 20, "O": 40, "Y": 8}, "structure": {"method": "A learned potential's quench, last relaxed in r²SCAN+rVV10 by our DFT code.", "cubic_cell_side_angstrom": 10.922, "positions_angstrom": {"Hf": [[1.85, 4.07, 7.17], [7.89, 8.7, 2.61], [2.43, 9.05, 5.15], [3.37, 2.6, 3.44], [2.49, 5.95, 4.34], [3.01, 4.74, 1.3], [0.43, 0.77, 3.9], [6.29, 0.62, 2.94], [10.28, 4.04, 9.76], [7.06, 2.13, 9.04], [0.0, 9.62, 0.44], [8.51, 3.12, 4.22], [5.43, 8.73, 4.78], [9.24, 10.27, 8.75], [2.12, 5.77, 9.59], [5.01, 2.97, 6.05], [0.0, 4.21, 2.19], [4.95, 4.81, 9.37], [9.23, 1.16, 1.35], [9.83, 2.04, 7.01], [3.18, 10.21, 2.2], [7.34, 10.88, 6.22], [1.76, 0.93, 7.47], [5.69, 5.58, 4.25], [3.25, 8.43, 10.44], [5.36, 6.91, 1.52], [4.64, 10.69, 7.91], [8.09, 7.88, 5.84], [10.24, 5.69, 4.94]], "N": [[6.23, 7.55, 3.32], [10.05, 3.1, 0.66], [8.27, 0.93, 7.92], [2.15, 7.66, 8.94], [2.01, 9.72, 0.51], [7.13, 9.98, 4.3], [10.52, 10.57, 2.26], [9.24, 4.79, 3.33], [6.46, 6.6, 5.94], [4.01, 4.4, 4.87], [4.0, 6.3, 10.83], [2.25, 0.92, 3.16], [3.43, 5.16, 7.99], [7.63, 10.53, 1.68], [9.3, 6.56, 6.67], [1.93, 3.99, 2.91], [5.85, 9.37, 6.76], [3.78, 7.41, 5.36], [4.83, 0.45, 1.54], [0.54, 5.29, 8.45]], "O": [[9.11, 7.69, 4.12], [7.84, 1.84, 10.81], [10.31, 8.56, 9.47], [6.32, 6.16, 8.81], [10.18, 2.3, 3.15], [8.84, 3.38, 8.47], [9.7, 8.13, 1.31], [1.05, 7.46, 5.5], [5.15, 1.84, 4.34], [1.13, 4.86, 5.54], [6.77, 3.96, 5.16], [2.92, 10.31, 6.75], [10.89, 0.15, 7.79], [5.9, 3.41, 10.46], [4.16, 3.15, 1.74], [5.97, 3.59, 7.84], [5.76, 1.15, 6.88], [9.47, 3.87, 5.92], [2.25, 8.55, 3.18], [8.7, 1.37, 5.36], [9.95, 0.2, 10.53], [4.1, 9.99, 4.12], [8.8, 5.25, 10.4], [0.61, 1.74, 5.79], [7.7, 9.29, 9.54], [0.59, 6.19, 3.31], [7.02, 7.85, 0.83], [1.08, 5.16, 0.48], [4.67, 9.11, 9.24], [6.27, 5.13, 2.21], [5.64, 0.72, 9.52], [4.5, 8.74, 1.19], [3.81, 6.1, 2.71], [3.16, 3.83, 10.33], [7.55, 2.23, 2.59], [8.77, 9.47, 6.85], [3.07, 0.8, 8.99], [0.6, 9.94, 4.88], [3.1, 2.43, 6.73], [0.64, 2.68, 8.23]], "Y": [[0.1, 8.39, 3.29], [4.8, 7.32, 7.5], [8.56, 7.41, 10.32], [6.19, 9.97, 0.05], [4.11, 1.85, 10.78], [7.66, 5.01, 7.15], [0.3, 7.49, 7.66], [7.62, 3.9, 0.97]]}}, "density": {"method": "The volume that VASP's r²SCAN+rVV10 gave after the learned potential's quench.", "known_error": "It was 4% from the measured density (root mean square) in 45 oxide glasses and dense films.", "g_per_cm3": 8.68}, "thermal_conductivity": {"method": "Calculated by the harmonic theory of Allen and Feldman, in r²SCAN+rVV10 without spin, by our plane-wave PAW DFT code. That relaxed the cell's atoms again at its volume, to 0.003 eV/Å, and found its force constants by perturbation theory, at 500 eV and Γ. They were interpolated to 4×4×4 wavevectors, with the long-ranged forces of the Born charges. A mode's diffusivity sums its couplings to the others by the heat flux, and we gave that sum's delta function a Gaussian's standard deviation of 1.1 meV, which is four spacings of the lower half of the modes. The modes have Bose–Einstein statistics, and the structure is frozen at every temperature. Anharmonicity, the long free paths of sound waves, any electrons' heat and a film's interfaces are left out.", "known_error": "It usually reads low, and it failed its check on films. For about 55 bulk oxide glasses at room temperature, it gave a median 0.8 of the measured value, and 0.65 to 1.1 for eight in ten. About a quarter of those were measured as diffusivities, which we multiplied by our own heat capacities. For 19 oxide and nitride films the median was 0.8 too, but that range was 0.5 to 1.6, and it predicted the changes between one laboratory's films no better than assuming none. In–Zn and In–Ga–Zn oxides read 0.45 to 0.75, and no oxide of Hf or Zr could be checked. Other temperatures are nearly unchecked, and the cold values can be much lower still, as Si₃N₄'s was at 100 K.", "at_300_k_w_per_m_k": 0.797, "along_x_y_and_z_at_300_k_w_per_m_k": [0.81, 0.776, 0.805], "by_temperature_w_per_m_k": {"100 K": 0.408, "150 K": 0.553, "200 K": 0.662, "250 K": 0.741, "300 K": 0.797, "400 K": 0.867, "500 K": 0.906, "600 K": 0.929}}, "dielectric_response": {"method": "Perturbation theory in r²SCAN+rVV10 by our DFT code, on a shifted 2×2×2 mesh, with the ions' part from the harmonic modes at Γ. One soft mode can dominate that part in a cell.", "known_error": "These weren't themselves checked against measurements. In 356 oxide cells both constants were a median 2% above those of a method in VASP, whose static constant erred by about 25% against measured oxides. That one was 1.6 to 1.8 times too high for five of nine films with much La or Zr, and only 0.4 to 0.6 of the four highest measured constants, those of Nb₂O₅, SrTa₂O₆, LaLuO₃ and a bismuth borate.", "electronic_dielectric_constant": 5.19, "static_dielectric_constant": 20.8, "mean_born_charges_e": {"Hf": 4.77, "N": -3.24, "O": -2.62, "Y": 3.94}}, "notes_on_the_results": {"remarks": ["1 of the 6 melts showed Bragg peaks at first, and ended amorphous only when cooled again, faster."]}, "run_times": ["r²SCAN+rVV10 relaxation, perturbation theory with a field and Allen–Feldman sums in our DFT code (97 atoms): 949 s on 16 vCPUs (AMD EPYC)."]}